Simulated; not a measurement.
{"formula": "C14H15NO2", "space_group": "P-1", "property": "band gap", "method": {"name": "HSE06, without phonons or spin–orbit coupling, but for the values that name the coupling", "program": "dft", "known_error": ""}, "notes": ["Coordinates of k are in the reciprocal axes of the conventional cell."], "values": {"band_gap_eV": 3.68, "gap_type": "indirect", "valence_top_at": "zone-boundary point k = (0, 0, 0.5)", "conduction_bottom_at": "zone-boundary point k = (0, 0.5, 0.5)", "least_direct_gap_eV": 3.74, "least_direct_gap_at": "zone-boundary point k = (0, 0.5, 0.5)", "band_gap_with_spin_orbit_eV": 3.68}, "structure": {"cell": {"a": 6.901, "b": 8.487, "c": 10.226, "alpha": 64.7, "beta": 89.6, "gamma": 83.45}, "sites": [["C", "2i", 0.1628, 0.0368, 0.3376], ["C", "2i", 0.1748, 0.7308, 0.1745], ["C", "2i", 0.225, 0.585, 0.6046], ["C", "2i", 0.223, 0.3104, 0.1532], ["C", "2i", 0.2214, 0.4922, 0.109], ["C", "2i", 0.2514, 0.2416, 0.0529], ["C", "2i", 0.2497, 0.6001, 0.9653], ["C", "2i", 0.278, 0.3515, 0.9073], ["C", "2i", 0.2769, 0.5317, 0.8637], ["C", "2i", 0.3015, 0.2828, 0.7999], ["C", "2i", 0.3013, 0.3062, 0.5727], ["C", "2i", 0.3107, 0.6478, 0.7082], ["C", "2i", 0.3369, 0.114, 0.8087], ["C", "2i", 0.3364, 0.1295, 0.6651], ["H", "2i", 0.0359, 0.0272, 0.2788], ["H", "2i", 0.0654, 0.6108, 0.5985], ["H", "2i", 0.0727, 0.8052, 0.0814], ["H", "2i", 0.1368, 0.9834, 0.4528], ["H", "2i", 0.1181, 0.7487, 0.2675], ["H", "2i", 0.2494, 0.1025, 0.0855], ["H", "2i", 0.2448, 0.7818, 0.681], ["H", "2i", 0.2495, 0.7399, 0.9303], ["H", "2i", 0.2799, 0.6511, 0.4966], ["H", "2i", 0.2925, 0.9623, 0.3205], ["H", "2i", 0.2865, 0.3734, 0.4561], ["H", "2i", 0.3192, 0.7757, 0.1513], ["H", "2i", 0.366, -0.0054, 0.9073], ["H", "2i", 0.3642, 0.0246, 0.6318], ["H", "2i", 0.4677, 0.6521, 0.6928], ["O", "2i", 0.1907, 0.215, 0.2956], ["O", "2i", 0.1873, 0.5475, 0.2147], ["N", "2i", 0.2832, 0.3973, 0.6555]], "relaxed_in": "r²SCAN+rVV10", "starting_structure": "a measured one from the Crystallography Open Database"}, "ground_state": {"method": "r²SCAN+rVV10", "program": "dft", "energy_above_hull_meV_per_atom": 195, "band_gap_eV": 3.0, "magnetic_order": "none"}, "notes_on_the_results": {"notes": ["Spin–orbit coupling doesn't change the gap in r²SCAN on this structure, and so is taken not to change HSE06's.", "The remaining notes are on the crystal's structure and ground state.", "Its volume ends 6% smaller than in the measured structure from which it began. The calculation leaves out thermal and zero-point expansion."]}, "run_times": {"this_property": ["HSE06 single point with band energies (64 atoms, 24 k-points, bands at 5 k-points): 23 s on 32 vCPUs (AMD EPYC).", "r²SCAN single point, 2 runs (64 atoms): 11 s (24 k-points) and 26 s (90 k-points) on 16 vCPUs (Intel Xeon).", "r²SCAN single point with band energies, 2 runs (64 atoms, 24 k-points): 14 s (bands at 15 k-points) and 50 s (bands at 86 k-points) on 16 vCPUs (Intel Xeon).", "r²SCAN+SOC single point with band energies (64 atoms, 24 k-points, with a search for the band edges over many further k-points): 29 s on 16 vCPUs (Intel Xeon).", "Together these used 47 vCPU-minutes.", "Of these, the runs added for a study of the band edges with spin–orbit coupling (methods run: r²SCAN, r²SCAN+SOC) used 35 vCPU-minutes.", "A calculation may also rest on runs that weren't added for it."]}}